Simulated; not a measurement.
{"formula": "Na3U3TaN8", "space_group": "R-3m", "property": "band gap", "method": {"name": "HSE06, without phonons or spin–orbit coupling", "program": "dft", "known_error": "We have no test on such magnets, and in our tests on four magnetic dioxides of actinides HSE06 missed the measured gap by 0.3 eV on average."}, "notes": ["Whether the gap is direct is judged in the zone of the magnetic cell, which is twice as large as the crystal's primitive cell and folds its bands.", "Spin–orbit coupling, which is left out, splits the 5f bands of uranium, and may change this gap markedly.", "HSE06 with spin–orbit coupling isn't set up here for magnets.", "The remaining notes are on the crystal's structure and ground state.", "A partly filled 5f shell has several states in r²SCAN, and a calculation can end in one that is up to 0.1 eV per atom above the lowest, with another gap and another ranking of the magnetic orders. In our tests against measurement, r²SCAN bound U₂N₃ too strongly, by 0.12 to 0.15 eV per atom, though it had UN's formation energy right.", "The ground state's moments on uranium are the spins alone, without the orbital moments that spin–orbit coupling brings. The real moments on uranium, and their order, may be quite different, or they may vanish.", "r²SCAN puts the filled 5f levels of uranium too high and the empty ones too low, so the real gap may be much wider than r²SCAN's.", "The ground state's two gaps alone don't show whether spin–orbit coupling has inverted the bands.", "r²SCAN can choose the wrong magnetic order, or give one to a crystal that really has none."], "caution": "The crystal's structure or ground state is in some doubt; see the notes after the results.", "values": {"band_gap_eV": 2.24, "gap_type": "direct", "least_direct_gap_eV": 2.24, "band_gap_with_spin_orbit_eV": null}, "structure": {"cell": {"a": 6.792, "c": 16.988}, "sites": [["Na", "9d", 0.5, 0, 0.5], ["U", "9e", 0.5, 0, 0], ["Ta", "3a", 0, 0, 0], ["N", "6c", 0, 0, 0.2703], ["N", "18h", 0.1597, 0.8403, 0.0591]], "relaxed_in": "r²SCAN", "starting_structure": "a calculated one from the Alexandria database"}, "ground_state": {"method": "r²SCAN", "program": "dft", "energy_above_hull_meV_per_atom": 96, "band_gap_eV": 0.59, "band_gap_with_spin_orbit_eV": 0.35, "magnetic_order": "antiferromagnetic"}, "notes_on_the_results": {"notes": ["The remaining notes are on the crystal's structure and ground state.", "In its magnetic order, a distortion strains the crystal by up to 0.4% and shifts atoms by up to 0.06 Å, which is averaged out in the structure that is given."]}, "run_times": {"this_property": ["HSE06 single point with band energies, 2 runs (30 atoms, 18 k-points, bands at 5 k-points, spin-polarised): 12 to 14 min each on 16 vCPUs (Intel Xeon).", "PBEsol+U single point, 2 runs (30 atoms, 9 k-points, spin-polarised): 14 to 18 s each on 4 vCPUs (AMD EPYC).", "PBEsol+U search for the lowest filling of the orbitals (30 atoms, 9 k-points, spin-polarised, light settings): 45 s on 4 vCPUs (AMD EPYC).", "Together these used 6.9 vCPU-hours."]}}